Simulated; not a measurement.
{"formula": "Ni2VBO6", "space_group": "Pnma", "property": "altermagnetism and spin splitting", "method": {"name": "r²SCAN+U (U = 2.4 eV on Ni and 1 eV on V)", "program": "dft", "known_error": "Its classing of a given order agreed with a second analysis for all 137 antiferromagnets in our tests, and r²SCAN overstated the largest splitting by 40% in the one metal that we set against photoemission (Yang et al., arXiv:2405.12575)."}, "notes": ["These values belong to the calculated collinear order, which may well not be the real one, and another order would have others.", "The remaining notes are on the crystal's structure and ground state.", "In our tests on oxides of divalent Mn or Ni, the gap in r²SCAN with a U was mostly too narrow, by up to 1.8 eV.", "r²SCAN+U can choose the wrong magnetic order, or give one to a crystal that really has none."], "caution": "Some of these results are doubtful; see the notes after them.", "values": {"is_altermagnet": true, "largest_spin_moment_within_a_sphere_μB": 1.66, "wave_type": "d", "mean_splitting_in_the_top_1_eV_of_filled_states_eV": 0.015, "mean_splitting_in_the_bottom_1_eV_of_empty_states_eV": 0.005, "largest_splitting_in_those_filled_states_eV": 0.106, "is_clearly_below_other_sorts_of_order": false, "best_other_order_less_best_altermagnet_meV_per_magnetic_atom": 0.5}, "structure": {"cell": {"a": 9.746, "b": 8.52, "c": 4.401}, "sites": [["Ni", "8d", 0.1347, 0.0708, 0.0165], ["V", "4c", 0.4185, 0.25, 0.0309], ["B", "4c", 0.2283, 0.25, 0.588], ["O", "4c", 0.0786, 0.25, 0.7133], ["O", "4c", 0.228, 0.25, 0.2634], ["O", "8d", 0.0401, 0.5921, 0.7442], ["O", "8d", 0.2039, 0.6159, 0.2417]], "relaxed_in": "r²SCAN+U (U = 2.4 eV on Ni and 1 eV on V)", "starting_structure": "a guess, made by putting other elements into another crystal's structure, and relaxing or resizing it with learned potentials"}, "ground_state": {"method": "r²SCAN+U", "program": "dft", "energy_above_hull_meV_per_atom": 6, "magnetic_order": "antiferromagnetic"}, "notes_on_the_results": {"notes": ["In the calculated order, spins are parallel out to 2.89 Å, and opposed in all of the Ni–Ni pairs at 3.05 Å and in none at 3.37 Å. The real crystal's pattern can be another.", "It is an altermagnet, of d-wave type. No translation or inversion takes one spin's atoms to the other's, but a twofold screw rotation does. So the two spins' bands are split, with a sign that changes across two surfaces through Γ. Of the orders that were searched, the best that isn't an altermagnet lies within 0.5 meV per Ni of it, which is too close to rank. That compares the best order of each sort on the structure and k-points of the search's rougher runs, and so leaves out what each gains by relaxing. An order that alternates from cell to cell is no altermagnet. For each of the 7 distinct ways to double the cell, the one that is most like this order was also run, with no atom moved from this order's own relaxed structure. The lowest of those, which alternates across the (100) planes, lies 1.5 meV per Ni higher. The energy that is given for the best other order counts the lowest of the doubled cells too.", "The splittings leave out spin–orbit coupling, and are between each band and the same band of the other spin at its k-point. A mean splitting is over a mesh of 251 k-points that is skewed to keep off the planes where symmetry allows no splitting. The largest splitting found in the top 1 eV of the filled states is 0.11 eV, between −0.90 and −0.79 eV from the valence top, at a point near k = (0.27, 0.12, 0.11). Bands are paired in order of energy, which understates a splitting where they cross. Here k is in the reciprocal axes of the conventional cell."]}, "run_times": {"this_property": ["r²SCAN+U single point with band energies (40 atoms, 108 k-points, bands at 125 k-points, spin-polarised): 81 s on 16 vCPUs (AMD EPYC).", "r²SCAN+U single point, 8 runs (spin-polarised): from 43 s (40 atoms, 96 k-points) to 3.7 min (80 atoms, 48 k-points) on 16 vCPUs, summing to 18 min.", "Together these used 5.2 vCPU-hours."]}}